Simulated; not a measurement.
{"formula": "(H5O2)2(SeO4)", "space_group": "P-42_1c", "property": "Bader charges", "method": {"name": "r²SCAN+rVV10, with Bader's analysis of the density", "program": "our DFT code", "known_error": "In our tests on over 100 crystals, our DFT code's and VASP's mean charges of an element differed by 0.01 e in the median, and by about 0.3 e at most, in perchlorates, where our DFT code's match a calculation with all the electrons."}, "notes": ["Sites are numbered by element in the order of the structure's list, and are given only where an element's atoms differ by 0.05 e or more.", "A Bader charge is not an oxidation state: in a salt it's usually smaller, and in an alloy it also counts how the atoms share the space.", "Our own script averages the atoms' charges, and gives any maximum of the density on a bond between two like atoms of a non-metal or metalloid to those atoms.", "The remaining notes are on the crystal's structure and ground state.", "In a crystal of molecules, the gap in r²SCAN+rVV10 was typically 35 to 45% narrower than by G₀W₀ in our tests."], "values": {"mean_charges_e": {"H": 0.66, "Se": 2.98, "O": -1.2}, "charges_of_unlike_sites_e": {"O1": -1.25, "O2": -1.14}, "mean_basin_volumes_Å3": {"H": 1.5, "Se": 8.7, "O": 18.4}}, "structure": {"cell": {"a": 7.602, "c": 6.163}, "sites": [["H", "4d", 0, 0.5, 0.0723], ["H", "8e", 0.004, 0.2732, 0.6697], ["H", "8e", 0.1485, 0.683, 0.1012], ["Se", "2a", 0, 0, 0], ["O", "8e", 0.0556, 0.6481, 0.5642], ["O", "8e", 0.103, 0.1475, 0.8512]], "relaxed_in": "r²SCAN+rVV10", "starting_structure": "a calculated one from the Open Quantum Materials Database"}, "ground_state": {"method": "r²SCAN+rVV10", "program": "our DFT code", "energy_above_hull_meV_per_atom": 1, "magnetic_order": "none"}, "notes_on_the_results": {"notes": ["The basins leave out 4% of the cell, where the density is under 0.001 electrons per bohr³."]}, "run_times": {"this_property": ["Our DFT code, r²SCAN+rVV10 single point with Bader charges (38 atoms, 108 k-points): 12 s on 16 vCPUs (AMD EPYC)."]}}